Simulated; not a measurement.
{"formula": "YS2", "space_group": "Pnma", "property": "refractive index and optical absorption", "method": {"name": "r²SCAN by independent particles, moved to HSE06's gap, without excitons, local fields, phonons or spin–orbit coupling", "program": "dft", "known_error": "In our tests on 54 crystals with direct gaps over 1.2 eV, it missed the refractive index measured below the gap by 3% on average, while Abbe numbers were about a quarter too high, and absorption near the edge was often only half the measured."}, "notes": ["Local fields, which are strong in a molecule or a molecular ion, would lower the index most along its bonds, and can halve the birefringence.", "The onsets share the error of HSE06's gap. In our tests on 150 semiconductors to which it gave 1 to 4 eV, HSE06 missed the measured gap by 0.3 eV on average, and was up to about 1 eV too narrow in ionic ones."], "caution": "The crystal's structure or ground state is in some doubt; see the notes after the results.", "values": {"refractive_index_at_long_wavelengths": 2.81, "electronic_permittivity": 7.87, "refractive_index_at_589_nm": 3.07, "refractive_index_at_589_nm_by_polarisation": {"along a": 3.34, "along b": 2.78, "along c": 3.05}, "birefringence_at_long_wavelengths": 0.372, "birefringence_at_589_nm": 0.556, "abbe_number": null, "onset_of_direct_absorption_at_1_per_μm_eV": 2.72, "onset_above_band_gap_eV": 1.73, "onset_of_direct_absorption_at_10_per_μm_eV": 2.94, "direct_absorption_at_589_nm_per_μm": 0, "efficiency_of_an_ideal_solar_cell_0.5_μm_thick_by_direct_absorption_percent": 2.6}, "structure": {"cell": {"a": 7.806, "b": 15.784, "c": 3.945}, "sites": [["Y", "8d", 0.1291, 0.1119, 0.2181], ["S", "4c", 0.105, 0.25, 0.6617], ["S", "4c", 0.3888, 0.25, 0.1569], ["S", "8d", 0.1253, 0.5655, 0.2404]], "relaxed_in": "r²SCAN", "starting_structure": "a guess, made by putting other elements into another crystal's structure, and relaxing or resizing it with learned potentials"}, "ground_state": {"method": "r²SCAN", "program": "dft", "energy_above_hull_meV_per_atom": 24, "magnetic_order": "none"}, "notes_on_the_results": {"notes": ["Every transition is moved up by 0.51 eV, which makes the least direct gap 2.07 eV, as in HSE06. The band gap in HSE06 is 1.00 eV, and without phonons nothing is absorbed between the two.", "The transition across r²SCAN's least direct gap, at Γ, is forbidden or nearly so: its Kane energy 2|p|²/m is under 0.01 eV. The first transition at that point whose mean Kane energy is 1 eV or more lies 0.98 eV higher.", "Direct absorption that is under 1 per μm, but can still matter in a thick piece, begins at the least direct gap of 2.07 eV.", "Some polarisation reaches 1 per μm at 2.61 eV, and at 2.82 eV all of them do, a spread of 0.21 eV. By axis, it is first reached at 2.82 eV along a, 2.61 eV along b and 2.77 eV along c.", "Up to 9 eV, the mean ε₂, smoothed by 0.1 eV, has peaks of 6.5 at 3.3 eV and 13 at 5.7 eV.", "The mean index rises by 0.2954 from 656 to 486 nm, for an Abbe number of 7.0, which doesn't count, since the crystal absorbs at or near those wavelengths.", "Sunlight (AM1.5G) offers 48.5 mA/cm² above the band gap of 1.00 eV, of which a film 500 nm thick on a mirror, with no reflection at its front, absorbs 4.4 by direct transitions. With only the radiative loss of a perfect absorber with that gap, a film's efficiency would be 2.6%. With so indirect a gap a real film also absorbs with a phonon's help, as silicon does, and could be far more efficient.", "The remaining notes are on the crystal's structure and ground state.", "Another structure of this formula, one from OQMD in space group C2/m, lies 22 meV per atom below the crystal.", "At its size, the gap in r²SCAN is typically 20 to 40% too narrow, by our tests, and can be under half the real one."]}, "run_times": {"this_property": ["HSE06 single point with band energies (24 atoms, 32 k-points, bands at 3 k-points): 29 s on 32 vCPUs (AMD EPYC).", "r²SCAN single point with independent-particle optics (24 atoms, 80 k-points, 40-point k-mesh for the optics, 225 bands, k·p interpolation between the k-points): 42 s on 16 vCPUs (AMD EPYC).", "r²SCAN single point with independent-particle optics (24 atoms, 80 k-points, 1 k-point for the optics, 79 empty bands): 19 s on 16 vCPUs (AMD EPYC).", "Together these used 32 vCPU-minutes."]}}